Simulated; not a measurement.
{"formula": "Sr2RhZn", "space_group": "Amm2", "property": "plasma frequency and Fermi velocity", "method": {"name": "r²SCAN", "program": "The DFT code and BoltzTraP2 26.3.1", "known_error": "In our tests on 28 metals, its plasma frequencies missed the measured ones by 13% in the median and were mostly too high, most of all in the magnets Fe and FeSn, at 1.7 and 2.6 times the measured."}, "notes": ["BoltzTraP2 interpolated the bands from 288 irreducible k-points. The sums over the Fermi surface are at 300 K, without spin–orbit coupling. The plasma frequency is Drude's, unscreened. All electrons are taken to have one mean free path λ, which isn't calculated. Correlations that make electrons heavier are left out."], "structure": {"cell": {"a": 4.369, "b": 4.521, "c": 11.47}, "sites": [["Sr", "2a", 0, 0, 0], ["Sr", "2b", 0.5, 0, 0.279], ["Rh", "2a", 0, 0, 0.6884], ["Zn", "2b", 0.5, 0, 0.5839]], "relaxed_in": "r²SCAN", "starting_structure": "a calculated one from the Alexandria database"}, "values": {"plasma_frequency_eV": 3.5, "rms_fermi_velocity_1e5_m_per_s": 5.38, "resistivity_times_mean_free_path_1e-16_ohm_m2": 22.8, "lowest_plasma_frequency_eV": 2.52, "highest_plasma_frequency_eV": 4.44, "resistivity_times_mean_free_path_along_best_axis_1e-16_ohm_m2": 14.9, "resistivity_times_mean_free_path_along_worst_axis_1e-16_ohm_m2": 41.0}, "ground_state": {"method": "r²SCAN", "program": "dft", "energy_above_hull_meV_per_atom": 53, "magnetic_order": "none"}, "notes_on_the_results": {"notes": ["The plasma frequency is 4.44 eV along a, 3.25 along b and 2.52 along c, with a root mean square of 3.50. On their own k-mesh, these sums have 0.46 states per eV and atom at the Fermi level.", "The resistivity times λ is 14.9 × 10⁻¹⁶ Ω m² along a, 25.1 along b and 41.0 along c, with a harmonic mean of 22.8.", "The remaining notes are on the crystal's structure and ground state.", "The crystal lies 53 meV per atom above another structure of this formula, one from Alexandria in space group R3m."]}, "run_times": {"this_property": ["r²SCAN single point with band energies, 3 runs (4 atoms, 420 k-points): from 15 s (bands at 125 k-points) to 27 s (bands at 320 k-points) on 4 vCPUs (Intel Xeon), summing to 62 s.", "BoltzTraP2, band interpolation and Boltzmann transport, 2 runs (4 atoms): 4 s (2 bands, 125 irreducible k-points) and 5 s (3 bands, 288 irreducible k-points) on 4 vCPUs (AMD EPYC).", "Together these used 4.7 vCPU-minutes."]}}